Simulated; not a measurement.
{"formula": "CaNbAl11", "space_group": "C2/m", "property": "optical response and colour of a metal", "method": {"name": "r²SCAN", "program": "dft", "known_error": "In our tests on 21 metals, its reflectance near 633 nm missed the measured one by 4 percentage points in the median, but by 19 to 28 in copper, TiN and AuAl₂, and in an earlier test by 38 in VN."}, "notes": ["The spectrum is that of independent particles, without local fields or spin–orbit coupling. The free electrons' damping isn't calculated, but taken as 0.1 eV. The transitions between bands are smeared by 0.1 eV, and their lifetimes, which would smooth peaks and dips, are left out.", "A reflectance is a flat surface's at normal incidence, and the colour is that of its mirror reflection in daylight. They and ε are means over polarisations. The film is free-standing and has that mean ε, and the sunlight is AM1.5G. The sphere is far smaller than the wavelength, and a value for a range is a mean over photon energy.", "The lowest plasmon is taken as the first energy at which ε₁ rises through zero with an ε₂ under 2, or under 5 if that zero is sharp. The strongest peak of energy loss can lie far higher. Over 8 eV ε₁ often grazes zero, so the plasmon can be many eV wide, and another zero could have counted. Its energy hasn't been tested against measurement."], "structure": {"cell": {"a": 5.33, "b": 13.194, "c": 7.018, "beta": 110.93}, "sites": [["Ca", "2a", 0, 0, 0], ["Nb", "2c", 0, 0, 0.5], ["Al", "2d", 0, 0.5, 0.5], ["Al", "4e", 0.25, 0.25, 0], ["Al", "8j", 0.1163, 0.3884, 0.2195], ["Al", "8j", 0.1644, 0.1753, 0.3586]], "relaxed_in": "r²SCAN", "starting_structure": "a calculated one from the Alexandria database"}, "values": {"unscreened_plasma_energy_of_free_electrons_eV": 4.35, "least_unscreened_plasma_energy_over_polarisations_eV": 3.47, "polarisation_of_plasmon_and_onset": "in the direction in which the crystal conducts best", "lowest_plasmon_eV": 15.54, "interband_onset_eV": null, "reflectance_percent": {"450 nm": 69, "550 nm": 69, "633 nm": 70, "650 nm": 70}, "permittivity_at_633_nm": {"ε1": -14, "ε2": 39}, "interband_ε2": {"0.5 eV": 86, "0.75 eV": 69, "1 eV": 65, "1.25 eV": 56, "1.5 eV": 51, "2 eV": 37, "3 eV": 20, "5 eV": 6.0}, "plasmonic_quality_−ε1/ε2_at_633_nm": 0.35, "colour_CIELAB": {"L*": 87, "a*": 0, "b*": 1, "C*": 1}, "sunlight_absorbed_by_an_opaque_piece_percent": 30, "daylight_through_a_10_nm_film_percent": 11, "width_of_hyperbolic_range_eV": 0.0, "absorption_of_a_small_sphere_in_water_um2_per_um3": {"400 to 700 nm": 8.5, "700 to 1350 nm": 2.6}, "mean_interband_ε2_from_800_to_2500_nm": 63}, "ground_state": {"method": "r²SCAN", "program": "dft", "energy_above_hull_meV_per_atom": 70, "magnetic_order": "none"}, "notes_on_the_results": {"notes": ["The free electrons' plasma energy is 4.35 eV (5.0 at 10° from a, 4.4 at 11° from c and 3.5 along b). The plasmon is given for light polarised in the direction in which the crystal conducts best. With the transitions between bands, the lowest plasmon lies at 15.54 eV, where that polarisation's ε₁ rises through zero and ε₂, with the free electrons' part, is 0.11.", "For light polarised in the direction in which the crystal conducts best, the ε₂ of the transitions between bands is already over 1 at 0.3 eV, the lowest energy that is looked at, so no onset is given. A clear window, in which it stays under 1 just above the plasmon, is looked for only where the plasmon lies under 5 eV.", "At 633 nm, depending on the polarisation, the reflectance runs from 66 to 74%, a contrast of 7 points by the unrounded values.", "The absorption of a small sphere of it in water has no strong, clear peak between 0.5 and 5 eV, but rises to 55 μm² per μm³ by 5 eV. The sphere's plasmon needs ε₁ near −3.5 and a small ε₂.", "From 0.40 eV to 1.73 eV, ε₁ is negative for one polarisation and positive for another. But to count as hyperbolic it has to be larger in size than ε₂ in both, and no such range is 0.05 eV wide. Within that stretch it comes nearest at 0.94 eV, where ε is −25 + 82i nearly perpendicular to the bc plane and 18 + 59i along b."]}, "run_times": {"this_property": ["r²SCAN single point with independent-particle optics (13 atoms, 324 k-points, 108 bands, k·p interpolation between the k-points): 42 s on 16 vCPUs (AMD EPYC)."]}}